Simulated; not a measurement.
{"formula": "Ta2IrPd", "space_group": "P4/mmm", "property": "orbital make-up of the electronic states", "method": {"name": "r²SCAN, with Löwdin's projections of the states", "program": "our DFT code", "known_error": "In our tests on 61 crystals, our DFT code and VASP agreed within 0.05 eV on a centre and 1 point on a share nine times in ten, but another choice of orbitals often changes a share by 10 to 60% of itself, and typically moves a centre by 0.1 eV, or by 0.3 for an early metal's d and 0.7 for a metal's p."}, "notes": ["Our DFT code projects the states on free atoms' orbitals, made orthogonal by Löwdin's method, and our own script averages over energy, so counts and shares are approximate.", "A shell's centre is the mean energy of the middle 80% of its filled states, over all its element's atoms, and its marks are the means around their 10% and 90% points. Its count includes its share of the bonds, so a formally empty shell has one too.", "Energies are from the Fermi level, and states are counted down to −12 eV, or −17 for Ta 5d. A shell may have gaps between its marks, so its centre is a mean and needn't be a level. Weight in a distant band can pull a mark far out, and the centre too.", "Densities of states are of both spins, and are converged to about 5%, except beside narrow peaks and in dips. Those at the Fermi level are averaged over about 0.1 eV, so beside a steep edge they take in its tail.", "The rest of the states lies in shells that aren't named, such as most elements' outer s, or in no orbital, as between the atoms. Most metals' empty p shells aren't projected on, so their neighbours' counts and shares take in part of that weight.", "These states are calculated without spin–orbit coupling, which would split Ir 5d and Ta 5d."], "values": {"filled_shells": {"Ta 5d": {"electrons_per_atom": 4.0, "centre_eV": -2.68, "lower_mark_eV": -5.6, "upper_mark_eV": -0.4}, "Ir 5d": {"electrons_per_atom": 7.8, "centre_eV": -3.6, "lower_mark_eV": -5.7, "upper_mark_eV": -1.3}, "Pd 4d": {"electrons_per_atom": 9.1, "centre_eV": -3.9, "lower_mark_eV": -5.4, "upper_mark_eV": -2.2}}, "states_at_the_fermi_level_per_eV_per_atom": 0.69, "mean_states_per_eV_per_atom_in_ranges_from_the_fermi_level": {"−1.5 to 0 eV": 0.83, "−0.3 to 0 eV": 0.68, "0 to 0.3 eV": 0.66, "0 to 1.5 eV": 0.64}, "shares_at_the_fermi_level_percent": {"Ta 5d": 67, "Ir 5d": 12, "Pd 4d": 7, "the rest": 14}, "states_at_the_fermi_level_per_eV_per_atom_of_its_element": {"Ta 5d": 0.92, "Ir 5d": 0.33, "Pd 4d": 0.2}}, "structure": {"cell": {"a": 2.829, "c": 7.983}, "sites": [["Ta", "2g", 0, 0, 0.2417], ["Ir", "1c", 0.5, 0.5, 0], ["Pd", "1d", 0.5, 0.5, 0.5]], "relaxed_in": "r²SCAN", "starting_structure": "a calculated one from the Alexandria database"}, "ground_state": {"method": "r²SCAN", "program": "our DFT code", "energy_above_hull_meV_per_atom": 79, "magnetic_order": "none"}, "notes_on_the_results": {"notes": ["Within 1.5 eV of the Fermi level the density of states, per eV and atom and averaged over about 0.1 eV, is highest (1.06) at −1.10 eV. Within 1.5 eV of the Fermi level it is lowest (0.53) at +1.00 eV."]}, "run_times": {"this_property": ["Our DFT code, r²SCAN single point with density of states (4 atoms, 845 k-points, 4,761-point k-mesh for the density of states): 19 s on 4 vCPUs (AMD EPYC)."]}}